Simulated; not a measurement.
{"formula": "Ba2BeUS5", "space_group": "Cmc2_1", "property": "magnetic ground state among collinear orders", "method": {"name": "r²SCAN+rVV10", "program": "dft", "known_error": "On compounds of Ce, Yb and the actinides in our tests, it told rightly whether a magnet has a net moment or is an antiferromagnet in 29 of 41, and gave moments to 30 of 43 that have no magnetic order. Its competing phases and elements may have used any of our builds. Put on one zero, their energies agreed within 0.13 meV per atom in nine of ten, but about one magnetic run in fifty ended in another state."}, "notes": ["The moments are spins alone, and a site's is that within a sphere whose radius is about 0.4 of its atom's shortest bond.", "A label such as S1 counts that element's sites, in the structure's order.", "The values with spin–orbit coupling rest on a further run, with no atom moved and the spins started along c. All the others leave it out. A small change in an actinide's spin doesn't show that the coupling matters little.", "A partly filled 5f shell has several states in r²SCAN, and a calculation can end in one that is up to 0.1 eV per atom above the lowest, with another gap and another ranking of the magnetic orders.", "The moments on uranium are the spins alone, without the orbital moment, which opposes the spin and is usually as large or larger. The real moments on uranium, and their order, may be quite different, or they may vanish.", "r²SCAN puts the filled 5f levels of uranium too high and the empty ones too low, so the real gap may be much wider than r²SCAN's.", "With spin–orbit coupling a gap in r²SCAN+rVV10 is usually too narrow, so it needn't be nearer the real one than the gap without."], "caution": "Some of these results are doubtful; see the notes after them.", "structure": {"cell": {"a": 4.083, "b": 17.353, "c": 12.922}, "sites": [["Ba", "4a", 0, 0.1158, 0], ["Ba", "4a", 0, 0.1234, 0.3534], ["Be", "4a", 0, 0.4412, 0.2778], ["U", "4a", 0, 0.1896, 0.6649], ["S", "4a", 0, 0.0377, 0.6917], ["S", "4a", 0, 0.3035, 0.0253], ["S", "4a", 0, 0.3182, 0.31], ["S", "4a", 0, 0.3402, 0.6752], ["S", "4a", 0, 0.5, 0.4125]], "relaxed_in": "r²SCAN+rVV10", "starting_structure": "a calculated one from the Alexandria database"}, "values": {"magnetic_order": "antiferromagnetic", "kind_of_order_is_decided_in_this_method": false, "net_moment_μB_per_formula_unit": 0.0, "site_moments_μB": {"U": [1.88, -1.88], "S1": [0.04, -0.04], "S2": [0.03, -0.03], "S4": [0.05, -0.05]}, "with_spin_orbit": {"sizes_of_spin_moments_μB": {"U": 1.73}}, "without_it_on_the_same_k_points": {"sizes_of_spin_moments_μB": {"U": 1.88}}, "list_of_orders": [{"order": "the ground state's order (spins opposed in none of the U–U pairs at 4.08 Å, all at 7.09 Å and all at 8.91 Å)", "energy_meV_per_magnetic_atom": -0.4}, {"order": "spins opposed in none of the U–U pairs at 4.08 Å, half at 7.09 Å and all at 8.91 Å", "energy_meV_per_magnetic_atom": -0.4}, {"order": "spins opposed in none of the U–U pairs at 4.08 Å, none at 7.09 Å and all at 8.91 Å", "energy_meV_per_magnetic_atom": -0.4}, {"order": "parallel spins", "energy_meV_per_magnetic_atom": 0}, {"order": "spins opposed in all of the U–U pairs at 4.08 Å, half at 7.09 Å and half at 8.91 Å", "energy_meV_per_magnetic_atom": 13.6}]}, "ground_state": {"method": "r²SCAN+rVV10", "program": "dft", "energy_above_hull_meV_per_atom": 40}, "notes_on_the_results": {"notes": ["By their coarse meshes of k-points, the list's energies can be several meV off.", "The magnetic order is undecided, since the lowest states are too close to rank with confidence. One of them has a net moment of 2.0 μB per formula unit, and the values are for another. Spins are parallel out to 4.08 Å, and opposed in all of the U–U pairs at 7.09 Å and in none at 8.17 Å. The spins form (010) layers 2.1 to 6.6 Å apart, two up and two down.", "This is the lowest state found from nine collinear starts. The list's distances and energies, per U, are from rougher runs with fewer k-points, on the structure relaxed from parallel spins. With the full k-points, and relaxed only where that promised a gain, this state lies 0.4 meV per U below parallel spins. Relaxing this order promised next to no gain, so its structure is the one to which the parallel start relaxed. In the rougher runs, an opposed order at +0.1 meV per U has a gap in r²SCAN+rVV10 that is 0.06 eV wider than parallel spins'. The list leaves out further states, from +0.1 up.", "The ground state's band edges weren't searched for again with spin–orbit coupling, so its gap with that may be too wide."]}}